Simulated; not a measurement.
{"material": "La3Ni4Si4", "space_group": "Immm (71)", "method": "Plane-wave PAW DFT in our DFT code, on a perfect, fully ordered crystal, which may really be disordered, or stable only at another pressure or temperature. The main method, r²SCAN, relaxed it at 0 K within its space group, and searched its primitive cell for a lower electronic or magnetic state. Its Fermi surface is in r²SCAN, PBEsol, LAK (the meta-GGA of Lebeda, Aschebrock and Kümmel), HSE06 and r²SCAN with spin–orbit coupling, all from that structure and any moments, with no further search. Spin–orbit coupling is left out unless it's named. The interpolated bands were cut into sheets at a row of energies, for a thermal mean at 295 K, and Chambers's formula was summed over the electrons' semiclassical orbits on them, without magnetic breakdown. Except in any section on phonons, the scattering isn't calculated. Every state is assumed to have either the same mean free path λ or the same relaxation time, whose size then cancels from the weak-field Hall coefficient. In r²SCAN, PBEsol, LAK, HSE06 and r²SCAN with spin–orbit coupling the sheets are the program's coarser ones, since the run with the usual ones failed. The Hall tensors for assumed scattering in r²SCAN, PBEsol, LAK, HSE06 and r²SCAN with spin–orbit coupling, at 295 K, and any bands' parts of them, come instead from further runs, in which our own code summed the weak-field limit of Chambers's formula over the sheets' triangles, with no orbits. Those sheets were cut at the usual accuracy, though in r²SCAN with spin–orbit coupling without the program's optional refinement.", "definitions": "The Hall tensor R is that of E = (R B) × J, and is negative for electrons. Its mean is a third of its trace. The Hall density is 1/|eR|, from that mean, and counts the carriers only for a single round pocket. ρλ is the resistivity times an equal path, and its mean is that of the mean conductivity. The Hall mobility is the size of the mean R over the mean resistivity, so in an anisotropic metal it mixes directions. It's left out where the anisotropy is extreme, or puts it above the mobility for every choice of axes. The ballistic conductance is per area of the named plane. x lies along a, y in the plane of a and b, and z at right angles to both.", "tests": "Our tests, as shares of a Hall tensor's largest component (or of 0.5e-10 m³/C, if that is more), for assumed scattering: in the main method, finer meshes and sheets moved about 4,000 metals' tensors at 0 K by a median 0.3%, about one in 100 by over 10%, and the worst by 56%. Our own sum over the triangles stands in for the orbits where the usual sheets failed, where ρλ differs over tenfold between directions, or where the tensors at 0 and 295 K lie very far apart. In PBEsol, VASP with BoltzTraP2 repeated 131 cells of up to 8 atoms within a median 2.5% for equal paths and 5% for equal times, though a tenth were over about 20% off, and the worst 73%. The finer settings moved the mean transverse magnetoresistance at 100 T nm by a median 0.3% of itself and up to 20%, where it's over 0.001%. HSE06's k-mesh is twice as coarse as the others', and neither it nor the phonons' meshes were tested.", "lab_check": "Our Hall coefficients missed their lab check, which was fixed beforehand for equal paths. In 15 nonmagnetic compounds at room temperature, two of them silicides and none an aluminide, the main method's differed from the measured ones by a median 59%, with one sign wrong, and 5 of 14 elements' signs were wrong too. For equal times the compounds' differed by 57%, with no sign wrong. With the phonons' own scattering they differed by 39%, with no sign wrong, in the 14 that gave a value. Most of the measurements are of films or were read off figures, and three doubtful ones were left out. Other studies of three of our worst misses, which we looked for only afterwards, differ from those used by up to tenfold and lie nearer to ours, so these figures may overstate our errors up to twofold.", "doubts": ["Some of these results are doubtful; see the notes after them."], "with_the_phonons'_scattering": "Its phonons weren't calculated, so its stability is unchecked too.", "Hall_coefficient_at_295_K_for_assumed_scattering_1e-10_m3_C": {"r²SCAN": {"equal_mean_free_paths": {"field along a": 1.05, "field along b": 2.97, "field along c": 0.201, "mean": 1.41}, "equal_relaxation_times": {"field along a": 1.65, "field along b": 4.18, "field along c": -1.38, "mean": 1.49}}, "PBEsol": {"equal_mean_free_paths": {"field along a": 1.45, "field along b": 1.68, "field along c": -0.037, "mean": 1.03}, "equal_relaxation_times": {"field along a": 2.0, "field along b": 2.94, "field along c": -1.26, "mean": 1.23}}, "LAK": {"equal_mean_free_paths": {"field along a": 1.34, "field along b": 3.54, "field along c": 0.389, "mean": 1.76}, "equal_relaxation_times": {"field along a": 2.08, "field along b": 4.49, "field along c": -1.21, "mean": 1.79}}, "HSE06": {"equal_mean_free_paths": {"field along a": 2.07, "field along b": 4.17, "field along c": 0.736, "mean": 2.33}, "equal_relaxation_times": {"field along a": 2.58, "field along b": 4.77, "field along c": -1.19, "mean": 2.06}}, "r²SCAN with spin–orbit coupling": {"equal_mean_free_paths": {"field along a": 1.19, "field along b": 3.39, "field along c": 0.105, "mean": 1.56}, "equal_relaxation_times": {"field along a": 1.86, "field along b": 4.71, "field along c": -1.41, "mean": 1.72}}}, "its_mean_for_equal_paths": {"sign": "All 5 methods with a value have it positive, though they share that assumption.", "range_across_methods_1e-10_m3_C": 1.3, "as_percent_of_their_mean_size": 80.0}, "from_that_mean": {"r²SCAN": {"sign": "as of holes", "Hall_density_1e22_per_cm3": 4.44, "Hall_density_per_atom": 0.821, "Hall_mobility_for_each_nm_of_path_cm2_V_s": 0.89}, "PBEsol": {"sign": "as of holes", "Hall_density_1e22_per_cm3": 6.05, "Hall_density_per_atom": 1.12, "Hall_mobility_for_each_nm_of_path_cm2_V_s": 0.7}, "LAK": {"sign": "as of holes", "Hall_density_1e22_per_cm3": 3.55, "Hall_density_per_atom": 0.656, "Hall_mobility_for_each_nm_of_path_cm2_V_s": 1.09}, "HSE06": {"sign": "as of holes", "Hall_density_1e22_per_cm3": 2.68, "Hall_density_per_atom": 0.496, "Hall_mobility_for_each_nm_of_path_cm2_V_s": 1.41}, "r²SCAN with spin–orbit coupling": {"sign": "as of holes", "Hall_density_1e22_per_cm3": 3.99, "Hall_density_per_atom": 0.738, "Hall_mobility_for_each_nm_of_path_cm2_V_s": 0.97}}, "by_band_in_r²SCAN_for_equal_paths": {"about": "The bands near the Fermi level, upwards in energy, but for those with next to no part. Two that a screw axis sticks together on a face of the zone count as one.", "bands": [{"percent_of_the_conductivity": 8.7, "part_of_the_mean_Hall_coefficient_1e-10_m3_C": 1.36}, {"percent_of_the_conductivity": 38.1, "part_of_the_mean_Hall_coefficient_1e-10_m3_C": 2.25}, {"percent_of_the_conductivity": 23.3, "part_of_the_mean_Hall_coefficient_1e-10_m3_C": -1.27}, {"percent_of_the_conductivity": 16.0, "part_of_the_mean_Hall_coefficient_1e-10_m3_C": -0.415}, {"percent_of_the_conductivity": 11.7, "part_of_the_mean_Hall_coefficient_1e-10_m3_C": -0.314}, {"percent_of_the_conductivity": 2.2, "part_of_the_mean_Hall_coefficient_1e-10_m3_C": -0.208}]}, "magnetoresistance": {"about": "The rise of the resistivity in a field, in % and to no finer than 0.001, for equal paths. It depends only on the field times the path. A mean is over fields and currents along x, y and z. These values have no lab check.", "transverse_mean": {"r²SCAN": {"100 T nm": 2.8, "1000 T nm": 65.0}, "PBEsol": {"100 T nm": 2.8, "1000 T nm": 64.0}, "LAK": {"100 T nm": 2.8, "1000 T nm": 65.0}, "HSE06": {"100 T nm": 2.5, "1000 T nm": 63.0}, "r²SCAN with spin–orbit coupling": {"100 T nm": 2.6, "1000 T nm": 64.0}}, "longitudinal_mean": {"r²SCAN": {"100 T nm": 0.94, "1000 T nm": 15.0}, "PBEsol": {"100 T nm": 1.0, "1000 T nm": 16.0}, "LAK": {"100 T nm": 0.94, "1000 T nm": 15.0}, "HSE06": {"100 T nm": 0.9, "1000 T nm": 15.0}, "r²SCAN with spin–orbit coupling": {"100 T nm": 0.79, "1000 T nm": 14.0}}, "in_r²SCAN_at_100_T_nm": {"field along x": {"current along x": 0.69, "current along y": 0.98, "current along z": 4.3}, "field along y": {"current along x": 1.6, "current along y": 0.71, "current along z": 6.1}, "field along z": {"current along x": 2.1, "current along y": 1.7, "current along z": 1.4}}}, "Fermi_surface": {"r²SCAN": {"rho_lambda_1e-16_ohm_m2": {"along a": 12.4, "along b": 14.9, "along c": 23.4, "mean": 15.8}, "mean_speed_1e5_m_s": 3.46, "ballistic_conductance_1e15_S_m2": {"(001)": 0.339, "(100)": 0.556, "(010)": 0.482, "(110)": 0.512, "(101)": 0.552, "(011)": 0.482, "(111)": 0.511}}, "PBEsol": {"rho_lambda_1e-16_ohm_m2": {"along a": 12.4, "along b": 13.4, "along c": 20.7, "mean": 14.7}, "mean_speed_1e5_m_s": 3.13, "ballistic_conductance_1e15_S_m2": {"(001)": 0.376, "(100)": 0.571, "(010)": 0.528, "(110)": 0.542, "(101)": 0.567, "(011)": 0.528, "(111)": 0.541}}, "LAK": {"rho_lambda_1e-16_ohm_m2": {"along a": 12.6, "along b": 15.0, "along c": 25.1, "mean": 16.1}, "mean_speed_1e5_m_s": 3.55, "ballistic_conductance_1e15_S_m2": {"(001)": 0.322, "(100)": 0.547, "(010)": 0.477, "(110)": 0.506, "(101)": 0.543, "(011)": 0.476, "(111)": 0.505}}, "HSE06": {"rho_lambda_1e-16_ohm_m2": {"along a": 12.9, "along b": 14.7, "along c": 27.9, "mean": 16.5}, "mean_speed_1e5_m_s": 4.56, "ballistic_conductance_1e15_S_m2": {"(001)": 0.297, "(100)": 0.529, "(010)": 0.479, "(110)": 0.504, "(101)": 0.525, "(011)": 0.478, "(111)": 0.502}}, "r²SCAN with spin–orbit coupling": {"rho_lambda_1e-16_ohm_m2": {"along a": 12.6, "along b": 15.1, "along c": 24.6, "mean": 16.1}, "mean_speed_1e5_m_s": 3.4, "ballistic_conductance_1e15_S_m2": {"(001)": 0.325, "(100)": 0.544, "(010)": 0.475, "(110)": 0.505, "(101)": 0.54, "(011)": 0.474, "(111)": 0.504}}}, "at_0_K": {"Hall_coefficient_1e-10_m3_C": {"r²SCAN": {"equal_mean_free_paths": {"field along a": 1.45, "field along b": 3.62, "field along c": -0.082, "mean": 1.66}, "equal_relaxation_times": {"field along a": 1.87, "field along b": 4.45, "field along c": -1.32, "mean": 1.67}}}, "largest_change_of_a_component_with_finer_meshes_and_sheets_in_r²SCAN": {"equal_mean_free_paths": {"1e-10_m3_C": 0.015, "percent_of_the_largest_component": 0.4}, "equal_relaxation_times": {"1e-10_m3_C": 0.015, "percent_of_the_largest_component": 0.3}}}, "copper_calculated_likewise": {"Hall_coefficient_at_295_K_1e-10_m3_C": {"with_the_phonons'_scattering": {"r²SCAN": -0.399, "PBEsol": -0.389, "RPBE": -0.477}, "equal_mean_free_paths": {"r²SCAN": -0.357, "PBEsol": -0.358, "LAK": -0.35, "HSE06": -0.375}, "equal_relaxation_times": {"r²SCAN": -0.452, "PBEsol": -0.453, "LAK": -0.444, "HSE06": -0.472}}, "transverse_magnetoresistance_at_100_T_nm_percent": {"r²SCAN": 0.027, "PBEsol": 0.027, "LAK": 0.027, "HSE06": 0.028}}, "structure_in_r²SCAN": {"conventional_cell": {"lengths_A": [4.1034, 4.2134, 23.5141], "angles_deg": [90.0, 90.0, 90.0]}, "primitive_vectors_A": [[-2.0517, 2.1067, 11.7571], [2.0517, -2.1067, 11.7571], [2.0517, 2.1067, -11.7571]], "fractional_sites": [["La", 0.0, 0.0, 0.0], ["La", 0.1501, 0.6501, 0.5], ["La", 0.8499, 0.3499, 0.5], ["Ni", 0.2482, 0.2482, 0.0], ["Ni", 0.7518, 0.7518, 0.0], ["Ni", 0.3995, 0.8995, 0.5], ["Ni", 0.6005, 0.1005, 0.5], ["Si", 0.4477, 0.4477, 0.0], ["Si", 0.5523, 0.5523, 0.0], ["Si", 0.2982, 0.7982, 0.5], ["Si", 0.7018, 0.2018, 0.5]]}, "notes_on_the_results": {"doubts": ["In HSE06 the program warned of a possible lower state, with a gap or unpaired spins, though true metals can get that warning too. None was searched for.", "For a field along at least one axis, the Hall coefficient's sign depends on the scattering.", "In r²SCAN its bands' parts of the mean Hall coefficient for equal paths nearly cancel, so unequal scattering could change even its sign."]}, "run_times": ["relaxation of the crystal in our DFT code, with no result as it ran out of memory: 186 s on 32 vCPUs (AMD EPYC).", "r²SCAN relaxation of the crystal, with a search for lower electronic states, in our DFT code (11 atoms): 280 s on one H100.", "r²SCAN Fermi sheets at 295 K, with their orbits in a magnetic field, in our DFT code, in which at least one calculation stopped for want of memory: 693 s on 16 vCPUs (Intel Xeon).", "r²SCAN Fermi sheets at 295 K, with their orbits in a magnetic field, in our DFT code (11 atoms): 212 s on 16 vCPUs (Intel Xeon).", "r²SCAN Fermi sheets at 0 K, with their orbits in a magnetic field, in our DFT code, 2 runs (11 atoms): 253 to 361 s each on 16 vCPUs (AMD EPYC).", "PBEsol Fermi sheets at 295 K, with their orbits in a magnetic field, in our DFT code, in which at least one calculation stopped for want of memory: 718 s on 16 vCPUs (Intel Xeon).", "PBEsol Fermi sheets at 295 K, with their orbits in a magnetic field, in our DFT code (11 atoms): 341 s on 16 vCPUs (Intel Xeon).", "LAK Fermi sheets at 295 K, with their orbits in a magnetic field, in our DFT code, in which at least one calculation stopped for want of memory: 690 s on 16 vCPUs (Intel Xeon).", "LAK Fermi sheets at 295 K, with their orbits in a magnetic field, in our DFT code (11 atoms): 126 s on 16 vCPUs (AMD EPYC).", "HSE06 Fermi sheets at 295 K, with their orbits in a magnetic field, in our DFT code, in which at least one calculation stopped for want of memory: 845 s on 16 vCPUs (Intel Xeon).", "HSE06 Fermi sheets at 295 K, with their orbits in a magnetic field, in our DFT code (11 atoms): 496 s on 16 vCPUs (Intel Xeon).", "r²SCAN with spin–orbit coupling Fermi sheets at 295 K, with their orbits in a magnetic field, in our DFT code, in which at least one calculation stopped for want of memory, 2 runs: 320 to 446 s each on 16 vCPUs (AMD EPYC, Intel Xeon).", "r²SCAN with spin–orbit coupling Fermi sheets at 295 K, with their orbits in a magnetic field, in our DFT code (11 atoms): 184 s on 32 vCPUs (AMD EPYC).", "r²SCAN Fermi sheets at 295 K, for the sum over their triangles, in our DFT code (11 atoms): 1,103 s on 16 vCPUs (Intel Xeon).", "PBEsol Fermi sheets at 295 K, for the sum over their triangles, in our DFT code, 2 runs (11 atoms): 142 to 2,329 s each on 16 vCPUs (Intel Xeon).", "LAK Fermi sheets at 295 K, for the sum over their triangles, in our DFT code, 2 runs (11 atoms): 459 to 1,409 s each on 16 vCPUs (Intel Xeon).", "HSE06 Fermi sheets at 295 K, for the sum over their triangles, in our DFT code (11 atoms): 1,563 s on 16 vCPUs (AMD EPYC).", "r²SCAN with spin–orbit coupling Fermi sheets at 295 K, for the sum over their triangles, in our DFT code, in which at least one calculation stopped for want of memory: 628 s on 16 vCPUs (Intel Xeon).", "r²SCAN with spin–orbit coupling Fermi sheets at 295 K, for the sum over their triangles, in our DFT code (11 atoms): 434 s on 32 vCPUs (Intel Xeon)."]}